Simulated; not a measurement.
{"formula": "Pb2HoAl3O8", "space_group": "Pn-3m", "property": "vacancy", "of": {"defect": "Pb vacancy", "charge": 0}, "method": {"name": "r²SCAN supercell, relaxed in a fixed cell", "program": "our DFT code", "known_error": "In 25 pure metals the vacancy's energy was 0.3 eV from the measured one on average and up to 1.1 eV off, and five vacancies other than O's in compounds with a gap were 0.2 to 1.1 eV too low; no alloy or metallic compound was checked, and of magnetic compounds only two oxides, whose O vacancies were 0.3 and 0.9 eV too high."}, "notes": ["Only the neutral defect was calculated, though in a crystal with a gap a charged one may cost less.", "The values leave out spin–orbit coupling.", "The remaining notes are on the crystal's structure and ground state.", "Ho is calculated as trivalent, with its 4f electrons held in the core, so their moment and levels are left out. Its PAW file is pslibrary's, regenerated with an added f projector that was set by agreement with VASP.", "The gap in r²SCAN is usually too narrow, but the 4f levels that are left out, above all Pr's and Tb's, can really lie inside a wide gap, and make the real one narrower still.", "With spin–orbit coupling a gap in r²SCAN is usually too narrow, so it needn't be nearer the real one than the gap without.", "The ground state's values with spin–orbit coupling are our DFT code's without it, plus the changes that VASP finds in r²SCAN, since our DFT code can't add it with our PAW files that hold 4f electrons in the core."], "caution": "The crystal's structure or ground state is in some doubt; see the notes after the results.", "structure": {"origin_choice": 2, "cell": {"a": 9.429}, "sites": [["Pb", "8e", 0.3841, 0.3841, 0.3841], ["Ho", "4b", 0, 0, 0], ["Al", "12f", 0.5, 0.25, 0.75], ["O", "8e", 0.1375, 0.1375, 0.1375], ["O", "24k", 0.0908, 0.0908, 0.7654]], "relaxed_in": "r²SCAN", "starting_structure": "a measured one from the Crystallography Open Database"}, "values": {"formation_energy_with_its_atom_put_in_its_element_eV": null, "element_as": null, "change_of_net_moment_without_4f_moments_muB": null}, "ground_state": {"method": "r²SCAN", "program": "our DFT code", "energy_above_hull_meV_per_atom": 43, "magnetic_order_without_4f_moments": "none"}, "notes_on_the_results": {"notes": ["Its energy isn't settled. Of the 82 atoms over 5.0 Å away, it moves 3 by more than the 0.5 Å that is allowed. The largest such move is O's 0.70 Å, so the supercell may be too small for it, or the crystal unstable. The crystal itself has a lower form, into which the defect lets it relax. With the atom put back, the supercell of 112 atoms relaxes to 3 meV per atom under the crystal, or 0.33 eV in all. There O has moved furthest, by 0.65 Å, and to within 0.1 Å the space group is R3m. In a supercell of 112 atoms that repeats every 13.3 Å, the calculation gave 4.51 eV for the vacancy, against fcc Pb (space group Fm-3m). The vacancy is set against the supercell relaxed without it, which lies 0.33 eV under the undistorted crystal. The cell's net moment changed by 2.00 μB. A lone vacancy's energy in this crystal may be very different, so nothing here counts as a value. A learned potential (PET-OMat) finds the crystal itself ready to distort, as DFT does, so DFT started from the undistorted crystal. There was no general search for other minima, and one may be lower. A further starting structure for DFT had a new bond between two of the vacancy's anions. That gave no clearly lower form.", "The remaining notes are on the crystal's structure and ground state.", "The ground state's band edges weren't searched for again with spin–orbit coupling, so its gap with that may be too wide."]}, "run_times": {"this_property": ["The learned potential PET-OMat, relaxations of a supercell with a vacancy (111 atoms, 1 defect position): 4.0 min on 16 vCPUs (Intel Xeon).", "Our DFT code, r²SCAN relaxation in a fixed cell, 4 runs (4 k-points): from 19 s (112 atoms, 6 steps) to 47 s (111 atoms, 13 steps) on 16 vCPUs (AMD EPYC), summing to 2.3 min.", "Our DFT code, r²SCAN single point, 8 runs: from 17 s (112 atoms, 2×2×2 k-mesh) to 39 s (111 atoms, 4 k-points, spin-polarised) on 16 vCPUs (AMD EPYC), summing to 3.7 min.", "Our DFT code, r²SCAN single point, 2 runs (56 atoms): 14 s (2×2×2 k-mesh) and 19 s (16 k-points) on 4 vCPUs (AMD EPYC).", "Together these used 2.7 vCPU-hours.", "Its runs, timed or not, include those on the perfect crystal, but not any shared ones behind its element's energy."]}}